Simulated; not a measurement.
{"formula": "Ba3MnTa2O9", "space_group": "P-3m1", "property": "lattice thermal conductivity", "of": {"temperature_K": 300}, "method": {"name": "the phonons' Boltzmann equation with three-phonon, four-phonon and isotope scattering but none by spins, and wave-like tunnelling between branches, on forces from r²SCAN+U", "program": "The DFT code, phono3py 4.13 and FourPhonon 1.3, with our own scripts for the force constants", "known_error": "In our test of r²SCAN near 300 K on 44 crystals that are bonded in three dimensions, it lay typically 13% above single crystals' measured values and 50% above polycrystals', and one in ten was off by a factor of 2. None of those was a metal or a magnet, or held hydrogen."}, "notes": ["The crystal is taken as perfectly ordered, and any mixing of its elements on one kind of site, as in a solid solution, would usually lower the conductivity, and greatly if their masses differ widely.", "The conductivity is a mean over directions, for the perfect lattice as it is at 0 K, whether or not that survives to this temperature.", "The force constants were fitted to the forces in 44 randomly displaced supercells, with Born charges found by perturbation theory with PBEsol+U, on the crystal as relaxed in that, with a U of 3.9 eV on Mn.", "The strongest bonds set the cubic forces' share, which says little of a loosely held atom.", "The carriers' medians are weighted by the heat that each mode carries, and that of the free path needn't be the product of the other two. These medians follow whichever modes still carry the heat, so more scattering can raise them.", "Branches are counted from the lowest at each wavevector.", "The phonons' mesh has 567 wavevectors, and a listed mode's share of the heat is that of all its equivalent wavevectors together. The modes nearest Γ also stand for the longer waves that the mesh misses, so their shares, and those of the lowest frequencies, depend on the mesh.", "Tunnelling between branches is in the conductivity, and is left out of the shares of the heat and of the medians.", "An element's sites are numbered in the order in which the structure lists them.", "The heat capacity and the diffusivity too are the vibrations' alone.", "Wavevectors q are in the reciprocal axes of the conventional cell.", "The values leave out spin–orbit coupling.", "The remaining notes are on the crystal's structure and ground state.", "In our tests on oxides of divalent Mn or Ni, the gap in r²SCAN with a U was mostly too narrow, by up to 1.8 eV.", "r²SCAN+U can choose the wrong magnetic order, or give one to a crystal that really has none."], "structure": {"cell": {"a": 5.827, "c": 7.175}, "sites": [["Ba", "1a", 0, 0, 0], ["Ba", "2d", "1/3", "2/3", 0.3375], ["Mn", "1b", 0, 0, 0.5], ["Ta", "2d", "1/3", "2/3", 0.8272], ["O", "3e", 0.5, 0, 0], ["O", "6i", 0.1741, 0.8259, 0.68]], "relaxed_in": "r²SCAN+U (U = 1.7 eV on Mn)", "starting_structure": "a calculated one from the Materials Project"}, "values": {"conductivity_W_per_m_K": 4.3, "conductivity_by_axis_W_per_m_K": {"a": 4.6, "b": 4.6, "c": 3.7}, "isotopically_pure_conductivity_W_per_m_K": 4.3, "conductivity_in_100_nm_grains_W_per_m_K": 3.4, "conductivity_by_axis_within_one_100_nm_grain_W_per_m_K": {"a": 3.6, "b": 3.6, "c": 2.9}, "frequency_below_which_heat_is_carried_in_100_nm_grains_cm-1": {"50%": 91, "90%": 329}, "percent_of_heat_by_the_lowest_three_branches_in_100_nm_grains": 48, "lattice_thermal_diffusivity_mm2_per_s": 1.8, "isochoric_heat_capacity_MJ_per_m3_K": 2.43, "heat_carriers": {"median_free_path_nm": 16, "median_speed_km_per_s": 2.6, "median_lifetime_ps": 6.7, "percent_of_heat_capacity_that_carries_half_the_heat": 1.4}, "frequency_below_which_heat_is_carried_cm-1": {"50%": 70, "90%": 306}, "percent_of_heat_by_frequency_cm-1": {"0 to 50": 33, "50 to 100": 30, "100 to 150": 11, "150 to 200": 7, "200 to 250": 3, "250 to 300": 5, "300 to 350": 5, "350 to 400": 4, "over 400": 2}, "percent_of_heat_by_branch": {"1": 16, "2": 19, "3": 24, "4": 2, "5": 1, "6": 1, "7 to 45": 37}, "modes_that_carry_the_most_heat": [{"branch": 3, "at": "q = (1/9, 0, 0)", "equivalent_wavevectors": 6, "frequency_cm-1": 42, "speed_km_per_s": 5.6, "lifetime_ps": 26, "percent_of_heat": 8.0}, {"branch": 3, "at": "q = (1/9, 0, 1/7)", "equivalent_wavevectors": 6, "frequency_cm-1": 56, "speed_km_per_s": 5.3, "lifetime_ps": 15, "percent_of_heat": 3.5}, {"branch": 2, "at": "q = (1/9, 0, 0)", "equivalent_wavevectors": 6, "frequency_cm-1": 23, "speed_km_per_s": 3.1, "lifetime_ps": 34, "percent_of_heat": 3.1}, {"branch": 3, "at": "q = (0, 0, 1/7)", "equivalent_wavevectors": 2, "frequency_cm-1": 39, "speed_km_per_s": 5.7, "lifetime_ps": 28, "percent_of_heat": 2.9}, {"branch": 3, "at": "q = (0, 1/9, 1/7)", "equivalent_wavevectors": 6, "frequency_cm-1": 54, "speed_km_per_s": 5.1, "lifetime_ps": 12, "percent_of_heat": 2.5}, {"branch": 1, "at": "q = (1/9, 0, 0)", "equivalent_wavevectors": 6, "frequency_cm-1": 22, "speed_km_per_s": 3.0, "lifetime_ps": 25, "percent_of_heat": 2.3}, {"branch": 3, "at": "q = (1/9, 1/9, 1/7)", "equivalent_wavevectors": 12, "frequency_cm-1": 77, "speed_km_per_s": 4.5, "lifetime_ps": 8.2, "percent_of_heat": 2.2}, {"branch": 1, "at": "q = (0, 1/9, 1/7)", "equivalent_wavevectors": 6, "frequency_cm-1": 32, "speed_km_per_s": 3.0, "lifetime_ps": 26, "percent_of_heat": 2.0}], "heat_capacity_weighted_anharmonic_linewidth_percent_of_frequency": 2.1, "cubic_forces_at_classical_thermal_displacements_percent_of_harmonic": 15, "four_phonon_percent_of_heat_carrying_phonons_scattering": 9, "tunnelling_percent_of_conductivity": 11}, "ground_state": {"method": "r²SCAN+U", "program": "dft", "energy_above_hull_meV_per_atom": 0, "magnetic_order": "antiferromagnetic"}, "notes_on_the_results": {"notes": ["The forces are those of the antiferromagnetic state that was calculated, at 0 K. Its spins then have less symmetry than the crystal, so the fit averages the force constants over their domains, and misses the harmonic forces by 0.5%. Heat that the spins carry is left out, and so is their scattering of phonons. That scattering would lower the lattice's part, above all where the spins are disordered. In our test at 300 K, MnF₂, MnO and MnTe, and NiO and Fe₂O₃ with a U, came out at 0.7 to 1.4 times their measured conductivities, but Cr₂O₃ at 3.4 times.", "The conductivity would be 10% higher without four-phonon scattering, and 1% lower in the relaxation-time approximation.", "Our own correction for the longest sound waves, which phono3py's mesh samples poorly, gives 11% of the conductivity.", "The grains' walls are taken to scatter every phonon. The conductivity in grains includes 0.46 W/(m K) of tunnelling, which was calculated again with the walls' scattering added to the modes' widths. The values by axis within one grain include tunnelling.", "Tunnelling isn't calculated again for the mean values without four-phonon scattering and with one isotope of each element, but is held at 0.46 W/(m K).", "By the fitted force constants, the lowest optical mode at Γ is 94 cm⁻¹, moving the atoms mostly along c, with 91% of its kinetic energy on Ba (72% on Ba1 and 20% on Ba2); and the lowest mode of the waves that double the cell, at A, is 55 cm⁻¹, moving the atoms mostly perpendicular to c, with 47% of its kinetic energy on Ba (28% on Ba1 and 19% on Ba2), 42% on Ta and 11% on O. A mode can be low because its atoms are heavy, so these shares needn't show which atom is held most loosely.", "A separate calculation of its harmonic spectrum, by frozen waves, found no imaginary mode at its own wavevectors."]}, "run_times": {"this_property": ["Drawing of randomly displaced supercells: 2 s on 4 vCPUs (Intel Xeon).", "r²SCAN+U single point, 48 runs (spin-polarised): from 12 s (90 atoms, 2 k-points) to 1.9 min (150 atoms, 6 k-points) on 16 vCPUs (AMD EPYC), summing to 31 min.", "PBEsol+U single point (30 atoms, 24 k-points, spin-polarised): 24 s on 4 vCPUs (AMD EPYC).", "PBEsol+U single point (30 atoms, 90 k-points, spin-polarised): 16 s on 16 vCPUs (AMD EPYC).", "PBEsol+U relaxation (30 atoms, 24 k-points, spin-polarised, 5 steps): 16 s on 16 vCPUs (AMD EPYC).", "PBEsol+U single point with band energies, 3 runs (30 atoms, 90 k-points, spin-polarised): from 25 s (bands at 20 k-points) to 40 s (bands at 73 k-points) on 16 vCPUs (AMD EPYC), summing to 91 s.", "PBEsol+U DFPT permittivity and Born charges with their ground state (30 atoms, 36 k-points, further k-points of its own for the field's response, spin-polarised): 69 s on 16 vCPUs (AMD EPYC).", "phono3py and FourPhonon, phonon Boltzmann transport with three-phonon scattering and randomly sampled four-phonon processes, after a fit of force constants to given forces (15 atoms, 567 three-phonon q-points): 4.5 min on 16 vCPUs (AMD EPYC).", "Together these used 10 vCPU-hours."]}}